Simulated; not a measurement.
{"formula": "LiHgGaCl4", "space_group": "C2/m", "property": "electric field gradients and quadrupole couplings", "method": {"name": "r²SCAN+rVV10", "program": "dft", "known_error": "These runs use's own PAW data, which differ from the ground state's."}, "notes": ["The gradients are for atoms at rest. Vzz is the tensor's principal value of largest size. A coupling is the size of eQVzz/h, for the isotope's tabulated quadrupole moment Q (Stone, IAEA, INDC(NDS)-0833, 2021). A site's number counts its element's sites in the structure's order.", "Spin–orbit coupling is left out, which can move the gradients at and beside Hg. In our tests it moved some heavy elements' by next to nothing, and Bi's in Bi₂Se₃ by over half.", "We haven't compared a gradient at Hg with measurement, so the known error doesn't cover it.", "The remaining notes are on the crystal's structure and ground state.", "The gap of a halide in r²SCAN+rVV10 is typically 25 to 35% too narrow, by our tests."], "caution": "Some of these results are doubtful; see the notes after them.", "structure": {"cell": {"a": 12.496, "b": 7.193, "c": 8.806, "beta": 108.81}, "sites": [["Li", "4i", 0.231, 0, 0.2478], ["Hg", "4i", 0.4504, 0, 0.7757], ["Ga", "4i", 0.135, 0, 0.7572], ["Cl", "4i", 0.0317, 0, 0.2121], ["Cl", "4i", 0.2625, 0, 0.9951], ["Cl", "8j", 0.1543, 0.2428, 0.6181]], "relaxed_in": "r²SCAN+rVV10", "starting_structure": "a calculated one from the Alexandria database"}, "values": {"sites": {"Li": {"Vzz_1e21_V_per_m2": -0.025, "asymmetry": 0.27, "isotope": "7Li", "quadrupole_coupling_size_MHz": 0.024, "highest_NQR_line_MHz": 0.012}, "Hg": {"Vzz_1e21_V_per_m2": 1.8, "asymmetry": 0.3, "Vzz_axis": "towards a neighbouring Cl", "isotope": "201Hg", "quadrupole_coupling_size_MHz": 16.8, "highest_NQR_line_MHz": 8.54}, "Ga": {"Vzz_1e21_V_per_m2": 0.84, "asymmetry": 0.88, "isotope": "69Ga", "quadrupole_coupling_size_MHz": 3.48, "highest_NQR_line_MHz": 1.96}, "Cl1": {"Vzz_1e21_V_per_m2": 19.1, "asymmetry": 0.04, "isotope": "35Cl", "quadrupole_coupling_size_MHz": 37.6, "highest_NQR_line_MHz": 18.8}, "Cl2": {"Vzz_1e21_V_per_m2": 17.8, "asymmetry": 0.21, "isotope": "35Cl", "quadrupole_coupling_size_MHz": 35.1, "highest_NQR_line_MHz": 17.7}, "Cl3": {"Vzz_1e21_V_per_m2": 17.6, "asymmetry": 0.21, "isotope": "35Cl", "quadrupole_coupling_size_MHz": 34.8, "highest_NQR_line_MHz": 17.5}}}, "ground_state": {"method": "r²SCAN+rVV10", "program": "dft", "energy_above_hull_meV_per_atom": 98, "magnetic_order": "none"}, "notes_on_the_results": {"notes": ["Where the asymmetry is near 1, Vzz's sign and axis say little."]}, "run_times": {"this_property": ["r²SCAN+rVV10 single point with electric field gradients (14 atoms, 120 k-points): 1.7 min on 4 vCPUs (Intel Xeon)."]}}